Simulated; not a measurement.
{"formula": "Sc4C2As", "space_group": "Cmcm", "property": "surface energy and work function", "of": {"face": "(0 0 1)", "termination": "half a plane of ScAs, with Sc at 1.66 Å beneath it as cut"}, "method": {"name": "r²SCAN on a slab", "program": "dft", "known_error": "In our r²SCAN tests on four faces of Fe and Ni, work functions were 0.25 to 1.0 eV too low, and Fe's mean surface energy matched measurement; other magnets' are untested."}, "notes": ["The slab was started in the crystal's magnetic order, and no other was tried at the face.", "The surface stress is rough: in our test on one face of a metal, it went from 0.8 to 1.9 N/m with the mesh and the thickness.", "The cut leaves half of one plane on each side, and a face that ends in a whole plane can have very different values.", "The cut breaks 25.6 Sc–Sc (3.24 to 3.46 Å), 15.4 Sc–As (2.79 to 3.15 Å) and 5.1 Sc–C (2.31 Å) bonds per nm², for the two new faces together.", "The slab is bare and stoichiometric. A learned potential (PET-OMat) chose its cut and starting positions, from which r²SCAN relaxed it. A reconstruction may have been missed, and no other thickness was tried.", "The remaining notes are on the crystal's structure and ground state.", "r²SCAN can give a metal moments that are too large, or that the real one lacks, and can choose the wrong order."], "caution": "The crystal's structure or ground state is in some doubt; see the notes after the results.", "values": {"surface_energy_J_per_m2": 1.45, "work_function_eV": 3.65, "tensile_surface_stress_averaged_over_directions_N_per_m": 0.5, "outer_atoms_move_out_from_slab_middle_A": {"Sc": -0.08, "As": -0.24}}, "structure": {"cell": {"a": 3.494, "b": 11.178, "c": 11.552}, "sites": [["Sc", "4a", 0, 0, 0], ["Sc", "4c", 0, 0.4307, 0.25], ["Sc", "8f", 0, 0.2626, 0.606], ["C", "8f", 0, 0.3656, 0.0599], ["As", "4c", 0, 0.1117, 0.25]], "relaxed_in": "r²SCAN", "starting_structure": "a calculated one from the Open Quantum Materials Database", "slab": {"atoms": 28, "thickness_A": 11.6, "surface_cell": {"a": 3.49, "b": 11.18, "gamma": 90.0}}}, "ground_state": {"method": "r²SCAN", "program": "dft", "energy_above_hull_meV_per_atom": 0, "magnetic_order": "antiferromagnetic", "kind_of_order_is_decided_in_this_method": false}, "notes_on_the_results": {"notes": ["Another cut of this face gives 1.45 J/m², as the mean of its two sides.", "The remaining notes are on the crystal's structure and ground state.", "The magnetic order is undecided, since the lowest states are too close to rank with confidence."]}, "run_times": {"this_property": ["The learned potential PET-OMat, first guess at the structure, which DFT may not use (14 atoms): 11 s on 4 vCPUs (AMD EPYC).", "The learned potential PET-OMat, screening and relaxations of candidate slabs, 3 runs (at most 96 atoms): from 36 s (1 face) to 3.8 min (13 faces) on 16 vCPUs, summing to 5.1 min.", "r²SCAN relaxation in a fixed cell (56 atoms, 20 k-points, spin-polarised, cell with vacuum, 5 steps): 10 s on one H100 GPU.", "r²SCAN relaxation in a fixed cell, 3 runs (spin-polarised, cell with vacuum): from 2.4 min (28 atoms, 44 k-points, 6 steps) to 16 min (84 atoms, 16 k-points, 7 steps) on 16 vCPUs, summing to 21 min.", "r²SCAN single point, 2 runs (spin-polarised): 6 s (14 atoms, 1,536 k-points) and 9 s (56 atoms, 40 k-points, cell with vacuum) on one H100 GPU.", "r²SCAN single point, 6 runs (spin-polarised): from 61 s (14 atoms, 1,040 k-points) to 4.4 min (84 atoms, 25 k-points, cell with vacuum) on 16 vCPUs, summing to 14 min.", "Together these used 11 vCPU-hours and 25 s of an H100.", "These runs were for 4 cuts of its faces together."]}}